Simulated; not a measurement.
{"series": "Ions by the loss of Cl from TaFₙCl, in the gas", "what_changes": "the number of F ligands, n", "about": "These values are gathered from the members' own records, and the series may have further members that aren't given here. A pair of members is compared in the methods that have both. The methods disagree on it if two put it in opposite orders, each by more than any stated margin, and it's otherwise too close to tell if one is within that margin. Signs are counted likewise. A percentage is null where the mean size is within the margin. Agreement between methods doesn't show that they're right.", "quantities": [{"quantity": "the threshold at 0 K of dissociative attachment, with the electron on what is lost, in eV", "methods_and_checks": ["A threshold is the least energy that an electron has to bring for the parts at rest, with no barrier or resonance calculated, and a negative one means that the step gives out energy. Single points in PySCF, in a triple-zeta basis with diffuse functions (quadruple zeta for CCSD(T)), on ωB97X-D3(BJ) structures, with a shared spin–orbit shift and, unless the value is vertical, zero-point energy. A member may never have been made. Each ion has the lowest form that any start reached. Other isomers weren't searched for, and may lie lower. Thresholds of attachment aren't checked against measurements."], "members": [{"member": "e⁻ + TaCl → Ta + Cl⁻", "note": "The methods disagree on the spin of TaCl: the quintet is lower in PBE0-D3(BJ) and r²SCAN-D4, by up to 0.22 eV. The relaxed TaCl is taken as the triplet in every method. In the reference determinant of B2GP-PLYP-D3(BJ), TaCl is a mixture of spins (⟨S²⟩ is 2.36, against 2.00 for a pure triplet), which makes B2GP-PLYP-D3(BJ) less sure. Its own record has more doubts.", "ωB97M-V": 0.7, "PBE0-D3(BJ)": 0.81, "r²SCAN-D4": 0.87, "B2GP-PLYP-D3(BJ)": 0.75, "CCSD(T)": 0.76}, {"member": "e⁻ + TaFCl → TaF + Cl⁻", "note": "The doublet of TaFCl lies too close to its quartet to be sure of its spin. In the reference determinant of CCSD(T), TaF is a mixture of spins (⟨S²⟩ is 2.16, against 2.00 for a pure triplet), which makes CCSD(T) and B2GP-PLYP-D3(BJ) less sure.", "ωB97M-V": 1.23, "PBE0-D3(BJ)": 1.65, "r²SCAN-D4": 1.83, "B2GP-PLYP-D3(BJ)": 1.54, "CCSD(T)": 1.33}, {"member": "e⁻ + TaF3Cl → TaF3 + Cl⁻", "ωB97M-V": 0.49, "PBE0-D3(BJ)": 0.72, "r²SCAN-D4": 0.86, "B2GP-PLYP-D3(BJ)": 0.62, "CCSD(T)": 0.49}, {"member": "e⁻ + TaF4Cl → TaF4 + Cl⁻", "ωB97M-V": 0.66, "PBE0-D3(BJ)": 0.73, "r²SCAN-D4": 0.82, "B2GP-PLYP-D3(BJ)": 0.8, "CCSD(T)": 0.73}], "agreement": {"margin": 0.05, "all methods": {"on_each_member's_sign": {"agree": 4, "disagree": 0}, "on_each_pair's_order": {"agree": 3, "disagree": 0, "too_close_to_tell": 3}}, "PBE0-D3(BJ) against ωB97M-V": {"on_each_member's_sign": {"agree": 4, "disagree": 0}, "on_each_pair's_order": {"agree": 4, "disagree": 0, "too_close_to_tell": 2}, "mean_difference": 0.207, "mean_absolute_difference_as_percent_of_the_mean_size": 26.9, "mean_absolute_difference_in_changes_between_members_as_percent_of_their_mean_size": 51.8}, "r²SCAN-D4 against ωB97M-V": {"on_each_member's_sign": {"agree": 4, "disagree": 0}, "on_each_pair's_order": {"agree": 3, "disagree": 0, "too_close_to_tell": 3}, "mean_difference": 0.325, "mean_absolute_difference_as_percent_of_the_mean_size": 42.2, "mean_absolute_difference_in_changes_between_members_as_percent_of_their_mean_size": 67.3}, "B2GP-PLYP-D3(BJ) against ωB97M-V": {"on_each_member's_sign": {"agree": 4, "disagree": 0}, "on_each_pair's_order": {"agree": 5, "disagree": 0, "too_close_to_tell": 1}, "mean_difference": 0.158, "mean_absolute_difference_as_percent_of_the_mean_size": 20.5, "mean_absolute_difference_in_changes_between_members_as_percent_of_their_mean_size": 35.0}, "CCSD(T) against ωB97M-V": {"on_each_member's_sign": {"agree": 4, "disagree": 0}, "on_each_pair's_order": {"agree": 5, "disagree": 0, "too_close_to_tell": 1}, "mean_difference": 0.0575, "mean_absolute_difference_as_percent_of_the_mean_size": 7.5, "mean_absolute_difference_in_changes_between_members_as_percent_of_their_mean_size": 13.7}}}, {"quantity": "the threshold at 0 K of dissociative ionisation, in eV", "methods_and_checks": ["A threshold is the least energy that an electron has to bring for the parts at rest, with no barrier or resonance calculated, and a negative one means that the step gives out energy. Single points in PySCF, in a triple-zeta basis with diffuse functions (quadruple zeta for CCSD(T)), on ωB97X-D3(BJ) structures, with a shared spin–orbit shift and, unless the value is vertical, zero-point energy. A member may never have been made. Each ion has the lowest form that any start reached. Other isomers weren't searched for, and may lie lower. The check that follows covers only the members that are marked as within it. On 16 measured thresholds of dissociative ionisation (of halomethanes, three hydrides and three carbonyls), ωB97M-V is off by a mean of 0.25 eV (2.1%), which passes the limit of 3% that was set beforehand, as do its trends."], "members": [{"member": "e⁻ + TaCl → Ta⁺ + Cl + 2 e⁻", "note": "The methods disagree on the spin of TaCl: the quintet is lower in PBE0-D3(BJ) and r²SCAN-D4, by up to 0.22 eV. The relaxed TaCl is taken as the triplet in every method. The spin–orbit shift, which is only rough for a transition metal's ions, is 0.16 eV for this value. Its own record has more doubts.", "ωB97M-V": 11.99, "PBE0-D3(BJ)": 11.72, "r²SCAN-D4": 11.69, "B2GP-PLYP-D3(BJ)": 11.87, "CCSD(T)": 11.92}, {"member": "e⁻ + TaFCl → TaF⁺ + Cl + 2 e⁻", "note": "The doublet of TaFCl lies too close to its quartet to be sure of its spin.", "ωB97M-V": 12.56, "PBE0-D3(BJ)": 12.62, "r²SCAN-D4": 12.73, "B2GP-PLYP-D3(BJ)": 12.62, "CCSD(T)": 12.57}, {"member": "e⁻ + TaF3Cl → TaF3⁺ + Cl + 2 e⁻", "ωB97M-V": 12.36, "PBE0-D3(BJ)": 12.34, "r²SCAN-D4": 12.41, "B2GP-PLYP-D3(BJ)": 12.32, "CCSD(T)": 12.28}], "agreement": {"margin": 0.05, "all methods": {"on_each_member's_sign": {"agree": 3, "disagree": 0}, "on_each_pair's_order": {"agree": 3, "disagree": 0}}, "PBE0-D3(BJ) against ωB97M-V": {"on_each_member's_sign": {"agree": 3, "disagree": 0}, "on_each_pair's_order": {"agree": 3, "disagree": 0}, "mean_difference": -0.0767, "mean_absolute_difference_as_percent_of_the_mean_size": 0.9, "mean_absolute_difference_in_changes_between_members_as_percent_of_their_mean_size": 57.9}, "r²SCAN-D4 against ωB97M-V": {"on_each_member's_sign": {"agree": 3, "disagree": 0}, "on_each_pair's_order": {"agree": 3, "disagree": 0}, "mean_difference": -0.0267, "mean_absolute_difference_as_percent_of_the_mean_size": 1.4, "mean_absolute_difference_in_changes_between_members_as_percent_of_their_mean_size": 82.5}, "B2GP-PLYP-D3(BJ) against ωB97M-V": {"on_each_member's_sign": {"agree": 3, "disagree": 0}, "on_each_pair's_order": {"agree": 3, "disagree": 0}, "mean_difference": -0.0333, "mean_absolute_difference_as_percent_of_the_mean_size": 0.6, "mean_absolute_difference_in_changes_between_members_as_percent_of_their_mean_size": 31.6}, "CCSD(T) against ωB97M-V": {"on_each_member's_sign": {"agree": 3, "disagree": 0}, "on_each_pair's_order": {"agree": 3, "disagree": 0}, "mean_difference": -0.0467, "mean_absolute_difference_as_percent_of_the_mean_size": 0.4, "mean_absolute_difference_in_changes_between_members_as_percent_of_their_mean_size": 15.8}}}, {"quantity": "the threshold at 0 K of dissociative attachment, with the electron on what remains, in eV", "methods_and_checks": ["A threshold is the least energy that an electron has to bring for the parts at rest, with no barrier or resonance calculated, and a negative one means that the step gives out energy. Single points in PySCF, in a triple-zeta basis with diffuse functions (quadruple zeta for CCSD(T)), on ωB97X-D3(BJ) structures, with a shared spin–orbit shift and, unless the value is vertical, zero-point energy. A member may never have been made. Each ion has the lowest form that any start reached. Other isomers weren't searched for, and may lie lower. Thresholds of attachment aren't checked against measurements."], "members": [{"member": "e⁻ + TaCl → Ta⁻ + Cl", "note": "The methods disagree on the spin of TaCl: the quintet is lower in PBE0-D3(BJ) and r²SCAN-D4, by up to 0.22 eV. The relaxed TaCl is taken as the triplet in every method. The spin–orbit shift, which is only rough for a transition metal's ions, is 0.26 eV for this value. Its own record has more doubts.", "ωB97M-V": 4.5, "PBE0-D3(BJ)": 4.19, "r²SCAN-D4": 4.22, "B2GP-PLYP-D3(BJ)": 4.47, "CCSD(T)": 4.31}, {"member": "e⁻ + TaFCl → TaF⁻ + Cl", "note": "The doublet of TaFCl lies too close to its quartet to be sure of its spin.", "ωB97M-V": 4.27, "PBE0-D3(BJ)": 4.47, "r²SCAN-D4": 4.61, "B2GP-PLYP-D3(BJ)": 4.5, "CCSD(T)": 4.28}, {"member": "e⁻ + TaF3Cl → TaF3⁻ + Cl", "ωB97M-V": 3.38, "PBE0-D3(BJ)": 3.5, "r²SCAN-D4": 3.67, "B2GP-PLYP-D3(BJ)": 3.4, "CCSD(T)": 3.25}], "agreement": {"margin": 0.05, "all methods": {"on_each_member's_sign": {"agree": 3, "disagree": 0}, "on_each_pair's_order": {"agree": 2, "disagree": 1}}, "PBE0-D3(BJ) against ωB97M-V": {"on_each_member's_sign": {"agree": 3, "disagree": 0}, "on_each_pair's_order": {"agree": 2, "disagree": 1}, "mean_difference": 0.00333, "mean_absolute_difference_as_percent_of_the_mean_size": 5.2, "mean_absolute_difference_in_changes_between_members_as_percent_of_their_mean_size": 45.5}, "r²SCAN-D4 against ωB97M-V": {"on_each_member's_sign": {"agree": 3, "disagree": 0}, "on_each_pair's_order": {"agree": 2, "disagree": 1}, "mean_difference": 0.117, "mean_absolute_difference_as_percent_of_the_mean_size": 7.5, "mean_absolute_difference_in_changes_between_members_as_percent_of_their_mean_size": 55.4}, "B2GP-PLYP-D3(BJ) against ωB97M-V": {"on_each_member's_sign": {"agree": 3, "disagree": 0}, "on_each_pair's_order": {"agree": 2, "disagree": 0, "too_close_to_tell": 1}, "mean_difference": 0.0733, "mean_absolute_difference_as_percent_of_the_mean_size": 2.3, "mean_absolute_difference_in_changes_between_members_as_percent_of_their_mean_size": 23.2}, "CCSD(T) against ωB97M-V": {"on_each_member's_sign": {"agree": 3, "disagree": 0}, "on_each_pair's_order": {"agree": 2, "disagree": 0, "too_close_to_tell": 1}, "mean_difference": -0.103, "mean_absolute_difference_as_percent_of_the_mean_size": 2.7, "mean_absolute_difference_in_changes_between_members_as_percent_of_their_mean_size": 17.9}}}]}